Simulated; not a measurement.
{"formula": "Ca2Rh4Ga3Sn", "space_group": "P-4m2", "property": "Bader charges", "method": {"name": "r²SCAN, with Bader's analysis of the density", "program": "our DFT code", "known_error": "In our tests on over 100 crystals, our DFT code's and VASP's mean charges of an element differed by 0.01 e in the median, and by about 0.3 e at most, in perchlorates, where our DFT code's match a calculation with all the electrons."}, "notes": ["Sites are numbered by element in the order of the structure's list, and are given only where an element's atoms differ by 0.05 e or more.", "A Bader charge is not an oxidation state: in a salt it's usually smaller, and in an alloy it also counts how the atoms share the space.", "Our own script averages the atoms' charges, and gives any maximum of the density on a bond between two like atoms of a non-metal or metalloid to those atoms.", "Electrons between the atoms, as in an electride, count as an atom's unless the density has a maximum there.", "The values leave out spin–orbit coupling."], "values": {"mean_charges_e": {"Ca": 1.45, "Rh": -1.0, "Ga": 0.25, "Sn": 0.39}, "charges_of_unlike_sites_e": {"Rh1": -0.85, "Rh2": -0.85, "Rh3": -1.15, "Ga1": 0.29, "Ga2": 0.23}, "mean_basin_volumes_Å3": {"Ca": 13.8, "Rh": 23.1, "Ga": 16.0, "Sn": 21.0}}, "structure": {"cell": {"a": 4.342, "c": 10.012}, "sites": [["Ca", "2g", 0, 0.5, 0.2288], ["Rh", "1a", 0, 0, 0], ["Rh", "1b", 0.5, 0.5, 0], ["Rh", "2g", 0, 0.5, 0.637], ["Ga", "1c", 0.5, 0.5, 0.5], ["Ga", "2g", 0, 0.5, 0.8829], ["Sn", "1d", 0, 0, 0.5]], "relaxed_in": "r²SCAN", "starting_structure": "a calculated one from the Alexandria database"}, "ground_state": {"method": "r²SCAN", "program": "our DFT code", "energy_above_hull_meV_per_atom": 40, "magnetic_order": "none"}, "run_times": {"this_property": ["Our DFT code, r²SCAN single point with Bader charges (10 atoms, 486 k-points): 45 s on 4 vCPUs (AMD EPYC)."]}}